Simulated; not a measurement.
{"title": "Selective deposition: the packing of a layer of FC₆H₄NH₂ [4-fluoroaniline] on bare Mo(110)", "series": [{"series": "Selective deposition: a layer of FC₆H₄NH₂ [4-fluoroaniline] on each surface", "what_changes": "the surface"}, {"series": "Selective deposition: a layer of each inhibitor on bare Mo(110)", "what_changes": "the inhibitor"}], "layer": "a layer of C₆H₅NF from FC₆H₄NH₂, held by N–Mo and C–Mo bonds", "equation": "FC₆H₄NH₂ → C₆H₅NF* + ½ H₂", "notation": "A star marks what is bound to the surface.", "method": {"slab": "The slab was cut from the bulk crystal, with 4 atomic layers. The lowest 2 are held at the bulk's places. Its pattern was then repeated in a wider cell. For this record DFT relaxed all but the 44 held atoms of the slab's 88 (Mo₈₈), in a periodic cell of 12.96 by 13.34 Å at 117° (1.54 nm²) that is 27.5 Å high.", "dft": "Plane-wave PAW DFT, with a cutoff of 570 eV (around which the plane waves fade out), a 2×2 mesh of k-points shifted from Γ by 0.5 and 0.5 of a step, Gaussian smearing of 0.2 eV and a dipole correction. Each gas is one molecule in a box, at the same cutoff. Structures were converged on r²SCAN+rVV10's own forces, nearly always to 0.04 eV/Å, and to 0.1 unless a doubt says otherwise, by our optimiser, in which a learned potential only chooses the next point. Each energy is then a single point with a search for lower electronic states, magnetic ones included. The values in optB88-vdW, rev-vdW-DF2 and RPBE are such single points on r²SCAN+rVV10's structures, and not those methods' own minima or saddles. RPBE has no dispersion term, so can put a state that dispersion binds, as it does a large adsorbed molecule, far too high.", "form": "Its form is the product of a first reaction on the clean face: scission of its N–H bond. Our rule on r²SCAN+rVV10's rates picked it as the likeliest to last, of the forms that were calculated. The hydrogen that it leaves on the face is taken to go as H₂, with no barrier calculated. The fragment may well go on to lose more, which this layer leaves out.", "search": "Molecules were added one at a time, from 501 starts in all, which the potential PET-MAD (PET-MAD-S 1.6, learned from r²SCAN without spin), with D3(BJ) added, relaxed and ranked. The molecules could change their sites, and evenly spaced starts were tried too. The best were also annealed from 450 K with a second learned potential. At each listed coverage DFT took a few steps from the best few of each search, and relaxed the lowest. A lower packing may exist.", "lower_forms": "In r²SCAN+rVV10, a start from the packing of an inhibitor with other tails found the cell with 1 molecule 0.07 eV lower, the cell with 3 molecules 0.05 eV lower, the cell with 4 molecules 0.92 eV lower and the cell with 5 molecules 0.29 eV lower. DFT relaxed each such form, in which molecules or protons have moved, and perhaps some of the face's own atoms and bonds. The energies below are the lowest forms', but the structures, their other properties and the run times are the first search's. The energy of taking one molecule from the full layer, or of filling its hole, doesn't use that other inhibitor's packing."}, "known_errors": ["This method's transition states missed our check against measurements: r²SCAN+rVV10 put 18 of 19, mostly of small molecules on silicon and metals, lower against the gas than experiments do, and was off by 0.38 eV on average (76% of their mean size, or 3.7 decades in a rate at 250 °C), and rev-vdW-DF2 by 0.30 eV (59%). A second check judged r²SCAN+rVV10's mean errors by pass marks that we fixed beforehand. Its measurements are mostly of small molecules, and its desorptions mostly of weakly bound ones, near 200 K. The 55 free-energy barriers to desorption from metals were 22% off, mostly too high, which passes, but is no better than guessing one value for all (rev-vdW-DF2 was 30% off, mostly too low, and misses). Without Au and Ag r²SCAN+rVV10's error is 32%, which would miss. The 31 on bare oxides and graphite were 18% off, which passes (rev-vdW-DF2 was 29% off, and misses). The 20 prefactors of desorption were 1.5 decades off, mostly too high, which only just passes, but is no better than guessing one value for all. The 16 free-energy barriers to a first reaction on metals were 26% off, mostly too low, which misses (rev-vdW-DF2 was 26% off, mostly too low, and misses). The 14 free-energy barriers to a layer's decomposition on metals were 51% off, mostly too high, which misses, and is no better than guessing one value for all (rev-vdW-DF2 was 50% off, and misses). The worst was four times too high, in a perfect layer that left its fragments no free site, and 3 more layers gave no value. The 10 chances that a precursor reacts at a collision were 4.2 decades off, too high in 8, which misses, and is no better than guessing one value for all (rev-vdW-DF2 was 4.0 decades off, too high in 8, and misses). About half of those references are our estimates from the dose that saturates a face, whereas the calculation is for its best site. The 12 chances that H₂ or CH₄ reacts at a collision with a metal were 1.6 decades off, too high in 12, which passes (rev-vdW-DF2 was 1.0 decades off, too high in 10, and passes). The 43 full layers' densities were 27% off, which misses. On metals the outcome was right for 42 of 43 molecules that react on heating, and 18 of 27 that leave whole, which misses. Another 5 of its slowest cases hadn't ended. No rate was checked for a precursor of Mo, Ru or Hf, on a native oxide, or for any precursor on a layer.", "Of 30 random early layers that were searched again, twice as hard and from another seed, 28 (nine on conductors) were compared in r²SCAN+rVV10, as the other two had since been given another form. The full layer's count changed in 10 (36%), by one molecule in seven and by two in three, so its density is rough. At the same coverage the mean energy of adding moved by 0.05 eV on average (4% of its mean size), either way. The first molecule's moved by over 0.1 eV in five, and by 0.69 eV (32%) at most.", "Every molecule takes one form, that of the first on the clean face, and counts only if it lies about as close to the face as that. Later reactions, such as further bonds to the face or cross-links, are left out, as are the barriers to adding each molecule. The cell holds a whole number of molecules, so the density comes in steps of 0.65 per nm². A real layer has disorder and gaps that so small a cell can't show.", "Energies are electronic ones, extrapolated to no smearing, with no zero-point, thermal or entropy terms and no spin–orbit coupling. They hold for this slab and coverage, and the slab's size wasn't varied for this case.", "These are calculated steps on ideal slabs, and no forecast of whether or where a film grows, even where the methods agree. A rule that we built on such steps called 22 of 50 published cases of selective deposition rightly (44%), where always saying “no selectivity” gets 25."], "coverages": {"about": "An energy of adding is the equation's, for each molecule that was added since the row before, and is negative where that is favourable. Heights are those of each molecule's top atom above the clean face's four highest heavy atoms. The hidden share and the widest opening (a circle's diameter) are of the molecules' van der Waals spheres, seen from straight above. The spacing is the mean distance to the nearest molecule's foot. Charges are Bader's, for each molecule's largest fragment. All but the energies are r²SCAN+rVV10's.", "in_order": [{"molecules": 0, "per_nm2": 0.0, "dipole_e_Å": 0.1, "work_function_eV": 4.76}, {"molecules": 1, "per_nm2": 0.7, "energy_of_adding_eV": {"r²SCAN+rVV10": -3.13, "rev-vdW-DF2": -2.84, "optB88-vdW": -2.65, "RPBE": -0.85}, "bonds_to_the_face": {"N–Mo": {"for_each_molecule": 2.0, "mean_Å": 2.22}, "C–Mo": {"for_each_molecule": 8.0, "mean_Å": 2.39}}, "heights_Å": [3.0], "spacing_Å": 13.0, "hidden_share": 0.26, "widest_opening_Å": 8.4, "charge_e": -1.58, "dipole_e_Å": 0.47, "work_function_eV": 4.32}, {"molecules": 2, "per_nm2": 1.3, "bonds_to_the_face": {"N–Mo": {"for_each_molecule": 2.5, "mean_Å": 2.3}, "C–Mo": {"for_each_molecule": 9.0, "mean_Å": 2.41}}, "heights_Å": [3.0, 3.0], "spacing_Å": 7.3, "hidden_share": 0.51, "widest_opening_Å": 7.8, "charge_e": -1.65, "dipole_e_Å": 0.85, "work_function_eV": 3.86}, {"molecules": 3, "per_nm2": 2.0, "bonds_to_the_face": {"N–Mo": {"for_each_molecule": 2.7, "mean_Å": 2.32}, "C–Mo": {"for_each_molecule": 9.3, "mean_Å": 2.41}}, "heights_Å": [2.9, 3.0, 3.1], "spacing_Å": 6.9, "hidden_share": 0.77, "widest_opening_Å": 2.3, "charge_e": -1.71, "dipole_e_Å": 1.12, "work_function_eV": 3.53}, {"molecules": 4, "per_nm2": 2.6, "is": "the full layer", "bonds_to_the_face": {"N–Mo": {"for_each_molecule": 2.0, "mean_Å": 2.19}, "C–Mo": {"for_each_molecule": 8.2, "mean_Å": 2.41}}, "heights_Å": [2.9, 3.0, 3.1, 4.2], "spacing_Å": 6.1, "hidden_share": 0.94, "widest_opening_Å": 1.2, "charge_e": -1.64, "dipole_e_Å": 0.97, "work_function_eV": 3.69}, {"molecules": 5, "per_nm2": 3.3, "is": "one more than the full layer", "bonds_to_the_face": {"N–Mo": {"for_each_molecule": 2.2, "mean_Å": 2.23}, "C–Mo": {"for_each_molecule": 5.0, "mean_Å": 2.41}}, "heights_Å": [3.0, 3.2, 3.8, 5.6, 6.0], "spacing_Å": 4.5, "hidden_share": 0.96, "widest_opening_Å": 1.0, "charge_e": -1.24, "dipole_e_Å": 0.92, "work_function_eV": 3.76}]}, "full_layer": {"criterion": "By our own criterion the layer is full once further molecules would each gain over 2.0 eV less than the first, on average. That is, roughly and within bounds of our own, how much more weakly a molecule could bind and still be taken up and stay at 200 °C.", "molecules": 4, "per_nm2": 2.6, "count_by_each_method_among_the_listed_coverages": {"r²SCAN+rVV10": 4, "rev-vdW-DF2": 4, "optB88-vdW": 4, "RPBE": 5}}, "values": [{"quantity": "the energy of adding the first molecule", "eV": {"r²SCAN+rVV10": -3.13, "rev-vdW-DF2": -2.84, "optB88-vdW": -2.65, "RPBE": -0.85}, "agreement": "The slab's 3 methods with dispersion agree on the sign, and span 0.48 eV, or 15% of r²SCAN+rVV10's value. RPBE, without dispersion, has the same sign as r²SCAN+rVV10."}, {"quantity": "the mean energy of adding a molecule, up to the full layer", "eV": {"r²SCAN+rVV10": -2.96, "rev-vdW-DF2": -2.71, "optB88-vdW": -2.53, "RPBE": -0.5}, "agreement": "The slab's 3 methods with dispersion agree on the sign, and span 0.43 eV, or 15% of r²SCAN+rVV10's value. RPBE, without dispersion, has the same sign as r²SCAN+rVV10."}], "notes": ["On a 3×3 mesh of k-points, r²SCAN+rVV10 moves the first molecule's energy by -0.01 eV (0%).", "On a 3×3 mesh of k-points, r²SCAN+rVV10 moves the full layer's mean energy by +0.02 eV (1%)."], "structure": {"about": "The full layer as r²SCAN+rVV10 relaxed it, in Å, without the hydrogens on carbon. The vacuum lies along +z.", "cell_in_the_plane": [[12.96, 0.0], [-6.1, 11.86]], "molecules": ["N 1.61 12.24 14.38; C 0.31 11.80 14.63; C -0.75 12.75 14.79; C -2.11 12.24 14.63; C -2.25 10.77 14.70; F -3.49 10.32 15.15; C -1.20 9.89 15.03; C 0.12 10.38 14.84; H 2.27 11.88 15.06", "N 5.33 5.04 14.27; C 3.93 4.88 14.50; C 3.17 6.11 14.75; C 1.73 5.97 14.65; C 1.08 4.65 14.71; F 0.02 4.60 15.66; C 1.93 3.46 14.80; C 3.36 3.59 14.84; H 5.88 5.11 15.12", "N -1.76 6.39 14.30; C -3.07 5.97 14.64; C -4.09 6.84 15.08; C -5.13 6.27 15.90; C -5.26 4.93 15.93; F -6.18 4.36 16.77; C -4.52 4.01 15.12; C -3.22 4.52 14.70; H -1.07 6.10 14.99", "N -1.00 1.97 14.38; C -1.12 0.55 14.55; C -2.41 -0.04 14.83; C -2.58 -1.46 14.81; C -1.42 -2.34 14.65; F -1.45 -3.41 15.59; C -0.09 -1.69 14.63; C 0.07 -0.24 14.78; H -1.09 2.51 15.24"], "atoms_of_the_face_that_they_are_bonded_to": "Mo 6.11 6.43 12.68; Mo 4.23 11.39 12.65; Mo 3.87 8.73 12.72; Mo 3.32 6.09 12.60; Mo 8.06 1.66 12.65; Mo 1.46 10.87 12.65; Mo 0.75 5.36 12.57; Mo 5.72 3.75 12.64; Mo 5.25 1.16 12.64; Mo -1.14 10.09 12.77; Mo -1.46 7.59 12.61; Mo -1.98 4.92 12.63; Mo 3.04 3.28 12.69; Mo 2.71 0.51 12.58; Mo 8.66 6.99 12.65; Mo 8.42 4.16 12.76; Mo 0.43 2.70 12.78; Mo 0.15 -0.09 12.63; Mo 6.44 9.14 12.59; Mo 10.73 2.16 12.62"}, "run_times": ["search for a layer's packing with the learned potential PET-MAD and D3(BJ), 8 runs (101 to 192 atoms): 296 to 860 s each on 32 vCPUs (AMD EPYC, Intel Xeon).", "r²SCAN+rVV10 relaxation, with the learned potential PET-MAD choosing the steps, 4 runs (88 to 140 atoms): 237 to 762 s each on 16 vCPUs (AMD EPYC, Intel Xeon).", "r²SCAN+rVV10 single point, with a search for lower electronic states, 10 runs (88 to 179 atoms): 1,264 to 5,134 s each on 16 vCPUs (AMD EPYC, Intel Xeon).", "anneals by molecular dynamics, and relaxations with a learned potential, and not DFT, 7 runs (101 to 179 atoms): 116 to 165 s each on one shared H100.", "r²SCAN+rVV10 start of a relaxation, with the learned potential PET-MAD choosing the steps, 34 runs (101 to 179 atoms): 214 to 2,238 s each on 16 vCPUs (AMD EPYC, Intel Xeon).", "r²SCAN+rVV10 relaxation of a molecule in the DFT code, with the learned potential PET-MAD choosing the steps, 2 runs (2 to 14 atoms): 24 to 92 s each on 8 vCPUs (AMD EPYC, Intel Xeon).", "r²SCAN+rVV10 single point of a molecule in the DFT code, with a search for lower electronic states, 2 runs (2 to 14 atoms): 29 to 164 s each on 8 vCPUs (AMD EPYC, Intel Xeon).", "search for a layer's weakest molecule with the learned potential PET-MAD and D3(BJ) (140 atoms): 61 s on 16 vCPUs (Intel Xeon).", "rev-vdW-DF2 single point, with a search for lower electronic states, 7 runs (88 to 153 atoms): 727 to 2,795 s each on 16 vCPUs (AMD EPYC, Intel Xeon).", "optB88-vdW single point, with a search for lower electronic states, 7 runs (88 to 153 atoms): 751 to 2,425 s each on 16 vCPUs (Intel Xeon).", "RPBE single point, with a search for lower electronic states, 7 runs (88 to 153 atoms): 1,176 to 2,145 s each on 16 vCPUs (Intel Xeon).", "rev-vdW-DF2 single point of a molecule in the DFT code, with a search for lower electronic states, 2 runs (2 to 14 atoms): 18 to 87 s each on 8 vCPUs (AMD EPYC, Intel Xeon).", "optB88-vdW single point of a molecule in the DFT code, with a search for lower electronic states, 2 runs (2 to 14 atoms): 18 to 72 s each on 8 vCPUs (AMD EPYC, Intel Xeon).", "RPBE single point of a molecule in the DFT code, with a search for lower electronic states, 2 runs (2 to 14 atoms): 11 to 44 s each on 8 vCPUs (AMD EPYC, Intel Xeon).", "r²SCAN+rVV10 single point, with a search for lower electronic states, 3 runs (88 to 140 atoms): 769 to 3,384 s each on 32 vCPUs (AMD EPYC, Intel Xeon)."]}